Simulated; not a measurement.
{"formula": "ReO2", "space_group": "P2_1/c", "property": "magnetic ground state among collinear orders", "method": {"name": "r²SCAN", "program": "dft", "known_error": "On oxides and halides that come out as metals without a U in our tests, it told rightly whether a magnet has a net moment or is an antiferromagnet in 25 of 44, and gave moments to 32 of 38 that have no magnetic order. Its competing phases and elements may have used any of our builds. Put on one zero, their energies agreed within 0.13 meV per atom in nine of ten, but about one magnetic run in fifty ended in another state."}, "notes": ["The moments are spins alone, and a site's is that within a sphere whose radius is about 0.4 of its atom's shortest bond. That holds only a third to three quarters of a 4d or 5d ion's spin.", "The values with spin–orbit coupling rest on a further run, with no atom moved and the spins started along c. All the others leave it out.", "Without a U, r²SCAN can turn an insulating oxide or halide with moments into a metal.", "The magnetic orders were compared without spin–orbit coupling, which is strong on Re, and can change which is lowest.", "r²SCAN can give a metal moments that are too large, or that the real one lacks, and can choose the wrong order."], "caution": "Some of these results are doubtful; see the notes after them.", "structure": {"cell": {"a": 5.503, "b": 4.882, "c": 5.571, "beta": 119.62}, "sites": [["Re", "4e", 0.2324, 0.0071, 0.2149], ["O", "4e", 0.1197, 0.6995, 0.37], ["O", "4e", 0.3887, 0.1818, 0.5941]], "relaxed_in": "r²SCAN", "starting_structure": "a calculated one from the Materials Project"}, "values": {"magnetic_order": "antiferromagnetic", "kind_of_order_is_decided_in_this_method": true, "net_moment_μB_per_formula_unit": 0.0, "site_moments_μB": {"Re": [0.7, -0.7]}, "with_spin_orbit": {"sizes_of_spin_moments_μB": {"Re": 0.65}}, "without_it_on_the_same_k_points": {"sizes_of_spin_moments_μB": {"Re": 0.71}}, "list_of_orders": [{"order": "the ground state's order (spins opposed in all of the Re–Re pairs at 2.50 Å, none at 3.09 Å, all at 3.66 Å, half at 3.69 Å and all at 3.75 Å)", "energy_meV_per_magnetic_atom": -41}, {"order": "spins opposed in all of the Re–Re pairs at 2.50 Å, all at 3.09 Å, all at 3.66 Å, none at 3.69 Å and all at 3.75 Å (0.6 μB on Re)", "energy_meV_per_magnetic_atom": -12.7}, {"order": "spins opposed in none of the Re–Re pairs at 2.50 Å, all at 3.09 Å, half at 3.66 Å, half at 3.69 Å and half at 3.75 Å (0.3 μB on Re)", "energy_meV_per_magnetic_atom": -9.6}, {"order": "spins opposed in none of the Re–Re pairs at 2.50 Å, none at 3.09 Å, all at 3.66 Å, all at 3.69 Å and all at 3.75 Å (0.3 μB on Re)", "energy_meV_per_magnetic_atom": -5.1}, {"order": "parallel spins (0.2 μB on Re)", "energy_meV_per_magnetic_atom": 0}]}, "ground_state": {"method": "r²SCAN", "program": "dft", "energy_above_hull_meV_per_atom": 86}, "notes_on_the_results": {"notes": ["By their coarse meshes of k-points, the list's energies can be several meV off.", "The crystal lies 86 meV per atom above another structure of this formula, a measured one (COD 9009092) in space group Pbcn.", "Spins are opposed in all of the Re–Re pairs at 2.50 Å and in none at 3.09 Å. The spins form (1 0 −2) layers 1.1 to 1.7 Å apart, two up and two down. The pairs that O bridges at over 140° are Re–O–Re at 3.75 Å (143°), all opposed.", "This is the lowest state found from 21 collinear starts. The list's distances and energies, per Re, are from rougher runs with fewer k-points, on one structure close to the final one. With the two compared states relaxed and with the full k-points, this state lies 26 meV per Re below parallel spins. The list leaves out further states, from −5.0 up.", "Spin–orbit coupling takes the ground state's density of states at the Fermi level from 0.09 to 0.13 per eV per atom."]}}